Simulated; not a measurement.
{"formula": "MgZn3", "space_group": "P6_3/mmc", "property": "optical response and colour of a metal", "method": {"name": "r²SCAN", "program": "dft", "known_error": "In our tests on 21 metals, its reflectance near 633 nm missed the measured one by 4 percentage points in the median, but by 19 to 28 in copper, TiN and AuAl₂, and in an earlier test by 38 in VN."}, "notes": ["The spectrum is that of independent particles, without local fields or spin–orbit coupling. The free electrons' damping isn't calculated, but taken as 0.1 eV. The transitions between bands are smeared by 0.1 eV, and their lifetimes, which would smooth peaks and dips, are left out.", "A reflectance is a flat surface's at normal incidence, and the colour is that of its mirror reflection in daylight. They and ε are means over polarisations. The film is free-standing and has that mean ε, and the sunlight is AM1.5G. The sphere is far smaller than the wavelength, and a value for a range is a mean over photon energy. The dip is the lowest clear local minimum from 390 to 750 nm, and its place is only rough.", "The lowest plasmon is taken as the first energy at which ε₁ rises through zero with an ε₂ under 2, or under 5 if that zero is sharp. The strongest peak of energy loss can lie far higher. Over 8 eV ε₁ often grazes zero, so the plasmon can be many eV wide, and another zero could have counted. Its energy hasn't been tested against measurement."], "caution": "The crystal's structure or ground state is in some doubt; see the notes after the results.", "values": {"unscreened_plasma_energy_of_free_electrons_eV": 6.57, "least_unscreened_plasma_energy_over_polarisations_eV": 5.6, "polarisation_of_plasmon_and_onset": "across c", "lowest_plasmon_eV": 12.04, "interband_onset_eV": null, "reflectance_percent": {"450 nm": 75, "550 nm": 70, "633 nm": 70, "650 nm": 70}, "permittivity_at_633_nm": {"ε1": -13, "ε2": 41}, "dip_in_reflectance": {"wavelength_nm": 520, "reflectance_percent": 65}, "interband_ε2": {"0.5 eV": 29, "0.75 eV": 19, "1 eV": 18, "1.25 eV": 23, "1.5 eV": 53, "2 eV": 40, "3 eV": 17, "5 eV": 2.2}, "plasmonic_quality_−ε1/ε2_at_633_nm": 0.31, "colour_CIELAB": {"L*": 87, "a*": 4, "b*": -4, "C*": 5}, "sunlight_absorbed_by_an_opaque_piece_percent": 30, "daylight_through_a_10_nm_film_percent": 11, "width_of_hyperbolic_range_eV": 0.0, "absorption_of_a_small_sphere_in_water_um2_per_um3": {"400 to 700 nm": 7.2, "700 to 1350 nm": 3.6}, "mean_interband_ε2_from_800_to_2500_nm": 26}, "structure": {"cell": {"a": 4.292, "c": 8.08}, "sites": [["Mg", "2c", "1/3", "2/3", 0.25], ["Zn", "2a", 0, 0, 0], ["Zn", "4f", "1/3", "2/3", 0.5882]], "relaxed_in": "r²SCAN", "starting_structure": "a calculated one from the Alexandria database"}, "ground_state": {"method": "r²SCAN", "program": "dft", "energy_above_hull_meV_per_atom": 50, "magnetic_order": "none"}, "notes_on_the_results": {"notes": ["The free electrons' plasma energy is 6.57 eV (7.0 across c and 5.6 along c). The plasmon is given for light polarised across c, where the crystal conducts best. That polarisation's ε₁ first rises through zero at 1.12 eV, but with an ε₂ of 17 that is too damped to count as a plasmon. The lowest zero that is sharp, or has little loss, is the plasmon at 12.04 eV.", "Up to 8 eV, the mean ε₂ of the transitions between bands has a local peak of 58 at 1.6 eV. For light polarised across c, the ε₂ of the transitions between bands is already over 1 at 0.3 eV, the lowest energy that is looked at, so no onset is given. A clear window, in which it stays under 1 just above the plasmon, is looked for only where the plasmon lies under 5 eV.", "At 633 nm, depending on the polarisation, it reflects 72% across c and 66% along c, a contrast of 6 points.", "Between 0.5 and 5 eV, a small sphere of it in water absorbs with its most prominent peak at 1.10 eV, where its cross-section for each volume is 5.9 μm² per μm³ and ε is −2.8 + 17i for the polarisation that absorbs most. By 5 eV that cross-section has risen further, to 71. The sphere's plasmon needs ε₁ near −3.5 and a small ε₂.", "From 1.57 eV to 1.64 eV, ε₁ is negative for one polarisation and positive for another. But to count as hyperbolic it has to be larger in size than ε₂ in both, and no such range is 0.05 eV wide. Within that stretch it comes nearest at 1.60 eV, where ε is 5.7 + 61i across c and −4.8 + 54i along c.", "The remaining notes are on the crystal's structure and ground state.", "Another structure of this formula, one from Alexandria in space group R-3m, lies 26 meV per atom below the crystal."]}, "run_times": {"this_property": ["r²SCAN single point with independent-particle optics (8 atoms, 600 k-points, 88 bands, k·p interpolation between the k-points): 84 s on 4 vCPUs (Intel Xeon)."]}}